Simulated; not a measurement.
{"formula": "Sr2CaMoO6", "space_group": "Fm-3m", "property": "refractive index and optical absorption", "method": {"name": "r²SCAN by independent particles, moved to HSE06's gap, without excitons, local fields, phonons or spin–orbit coupling", "program": "dft", "known_error": "In our tests on 54 crystals with direct gaps over 1.2 eV, it missed the refractive index measured below the gap by 3% on average, while Abbe numbers were about a quarter too high, and absorption near the edge was often only half the measured."}, "notes": ["The onsets share the error of HSE06's gap. In our tests on 25 oxides of early transition metals to which it gave 2 to 4 eV, HSE06 missed the measured gap, mostly an edge of absorption, by 0.4 eV on average, and was usually too wide.", "The remaining notes are on the crystal's structure and ground state.", "A real form can lie above another if it is made at high pressure or temperature. DFT can also misrank two forms, as r²SCAN puts rutile above anatase, and hcp Co above bcc.", "The gap in r²SCAN is typically 20 to 30% too narrow, by our tests."], "structure": {"cell": {"a": 8.247}, "sites": [["Sr", "8c", 0.25, 0.25, 0.25], ["Ca", "4a", 0, 0, 0], ["Mo", "4b", 0.5, 0.5, 0.5], ["O", "24e", 0.2689, 0, 0]], "relaxed_in": "r²SCAN", "starting_structure": "a calculated one from the Materials Project"}, "values": {"refractive_index_at_long_wavelengths": 2.1, "electronic_permittivity": 4.42, "refractive_index_at_589_nm": 2.18, "abbe_number": 17, "onset_of_direct_absorption_at_1_per_μm_eV": 3.83, "onset_above_band_gap_eV": 0.41, "onset_of_direct_absorption_at_10_per_μm_eV": 4.02, "direct_absorption_at_589_nm_per_μm": 0, "efficiency_of_an_ideal_solar_cell_0.5_μm_thick_by_direct_absorption_percent": 0.4}, "ground_state": {"method": "r²SCAN", "program": "dft", "energy_above_hull_meV_per_atom": 68, "magnetic_order": "none"}, "notes_on_the_results": {"notes": ["Every transition is moved up by 0.97 eV, which makes the least direct gap 3.49 eV, as in HSE06. The band gap in HSE06 is 3.42 eV, and without phonons nothing is absorbed between the two.", "The transition across r²SCAN's least direct gap, at X, is forbidden or nearly so: its Kane energy 2|p|²/m is under 0.01 eV. The first transition at that point whose mean Kane energy is 1 eV or more lies 0.51 eV higher.", "Direct absorption that is under 1 per μm, but can still matter in a thick piece, begins at the least direct gap of 3.49 eV.", "Up to 10 eV, the mean ε₂, smoothed, has peaks of 8.9 at 5.0 eV and 6.7 at 9.3 eV.", "The remaining notes are on the crystal's structure and ground state.", "The crystal lies 68 meV per atom above another structure of this formula, a measured one (COD 1536764) in space group P2_1/c."]}, "run_times": {"this_property": ["HSE06 single point (10 atoms, 4×4×4 k-mesh): 6 s on 16 vCPUs (AMD EPYC).", "r²SCAN single point with independent-particle optics, 2 runs (10 atoms, 5×5×5 k-mesh): 8 s (1 k-point for the optics, 37 empty bands) and 40 s (51 empty bands) on 4 vCPUs (AMD EPYC).", "Together these used 4.8 vCPU-minutes."]}}